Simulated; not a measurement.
{"fragment": "Al(N(CH3)3)", "formula": "AlC3H9N", "face": "Ni₂Al₃(10-11)", "about": "Part of a network of reactions for the thermal atomic layer deposition of Ni2Al3 on itself. The slab was cut from the crystal at rev-vdW-DF2's lattice (a = 4.023, c = 4.895 Å), and is 8.5 Å thick, with its lowest 56% of atoms held and Al outermost. In rev-vdW-DF2 it had the lowest surface energy of 27 endings of 9 low-index faces that aren't polar, each in its smallest cell, at chemical potentials midway between those of the film's equilibria with its two neighbouring solids. In rev-vdW-DF2's tests of this slab with Cl, CO and an adatom, a finer k-mesh than the energies' moved an energy of adsorption by up to 0.01 eV (0.9%), a wider cell (where the site was the same) by 0.01 eV (0.9%), and more held layers by 0.04 eV (2.9%), where the percentages are of those energies' mean size.", "method": "Plane-wave PAW DFT. rev-vdW-DF2 made the structures and vibrations, from starts that learned potentials proposed, and r²SCAN+rVV10, optB88-vdW and RPBE are single points on those structures. optB88-vdW is close kin to rev-vdW-DF2, so their agreement shows little, and RPBE has no dispersion, so it binds large fragments too weakly. A star marks what is adsorbed. Each fragment is alone in its cell on a clean face, where a film that grows is crowded and rough. Energies are electronic, with no zero-point energy unless they say so. The slab is Al60Ni30, with its lowest 50 atoms held, in a cell of 1.21 nm² by 27.5 Å, with a dipole correction. Its k-mesh is 2×2 shifted for structures and 3×3 for energies, which are extrapolated from a Gaussian smearing of 0.2 eV. Each energy had a search for lower electronic states. rev-vdW-DF2's also tested for a magnet, and the other methods have spin only where it found one. Free molecules and solids were relaxed in rev-vdW-DF2 too, in cells and meshes of their own, and each method has one cutoff for them and the slab. Atoms count as bonded within 1.22 times the sum of their covalent radii plus 0.1 Å, and hollows of different stacking aren't told apart. Wavenumbers are with the slab held still, so by the reduced mass the stretch of a bond to one of its atoms is too low, by up to about half where that atom is much the lighter.", "search": "The learned potential PET-MAD relaxed 112 starts, which were made by docking it at random sites. It then tried 96 changes to the lowest. Another learned potential relaxed 144 more starts. DFT relaxed 5 of the proposed structures.", "known_errors": ["Against 9 binding energies of H, O and small molecules on Ru, Rh and Ir, derived from measurements, the mean absolute error was 0.33 eV (29% of the mean size) in rev-vdW-DF2, 0.49 (43%) in r²SCAN+rVV10, 0.33 (29%) in optB88-vdW and 0.29 (25%) in RPBE. In rev-vdW-DF2, all of them were too strong. RPBE's error is mostly that of NH₃ and two alkanes, which it binds too weakly or not at all. In rev-vdW-DF2, 7 differences between them of over 0.2 eV (0.61 on average) were 25% off, and 100% had the right sign. So rev-vdW-DF2 missed our pass mark (0.2 eV and 25%, with differences under 50% off and 85% right in sign). Trends between faces are barely tested. No measured case had a halogen, a precursor or a large ligand, or was on Mo or a compound.", "In all 26 whole reactions that were checked against tabulated enthalpies (of metal halides, carbonyls and RuO₄), all four methods put the way from the gaseous precursor to the film too far uphill, by a mean 1.6 to 1.9 eV a molecule (47% to 57% of the mean size). Their spread doesn't show this error, and how it's shared among the steps is unknown.", "A random 75 early fragments were searched again, about three times as hard and from another seed. In rev-vdW-DF2 that found a state over 0.1 eV lower (3% of a mean formation energy) in 6 of them, by at most 0.8 eV. The larger ones among them had had about 50 to 65 starts on PET-MAD, where later ones have 112."], "formation_energy_eV": {"reaction": "Al(solid) + 3 CH4(g) + NH3(g) → Al(N(CH3)3)* + 3 H2(g)", "rev-vdW-DF2": 1.52, "r²SCAN+rVV10": 1.8, "optB88-vdW": 1.39, "RPBE": 2.56, "range": "1.17 eV, 64% of their mean size (0.41 eV without RPBE)", "signs": "agree"}, "in_rev-vdW-DF2": {"bonded": "Al to 4 Al", "bonds_to_the_slab_Å": {"Al1–Al(s)": [2.6, 2.61, 2.63, 2.64]}, "own_bonds_Å": {"Al1–N6": 2.1, "C2–N6": 1.48, "N6–C7": 1.48, "N6–C11": 1.48}, "bader_charge_e": -0.06, "bader_charges_e": {"Al1": 0.01, "C2": 0.29, "N6": -1.14, "C7": 0.29, "C11": 0.28}, "work_function_eV": {"clean": 3.87, "with_it": 2.61}, "largest_move_of_a_slab_atom_Å": 0.36, "wavenumbers_cm-1": "27 33 38 115 151 156 235 246 255 280 282 342 409 410 472 792 985 989 1034 1076 1077 1205 1231 1232 1386 1388 1420 1426 1427 1429 1446 1451 1456 2911 2914 2922 3002 3003 3005 3032 3035 3037", "poses_and_their_eV_above_it_on_the_structures_mesh": [["Al to 4 Al", 0.0], ["Al to 4 Al", 0.21]], "structure_Å": "Al1 0.00 0.00 1.83; C2 -0.57 1.61 4.22; H3 -1.62 1.34 4.05; H4 -0.32 2.46 3.57; H5 -0.42 1.89 5.28; N6 0.30 0.46 3.86; C7 -0.05 -0.72 4.68; H8 -1.10 -0.99 4.50; H9 0.10 -0.51 5.75; H10 0.59 -1.56 4.38; C11 1.72 0.82 4.06; H12 1.91 1.07 5.12; H13 1.97 1.69 3.43; H14 2.36 -0.02 3.75; Al(s) 0.98 1.64 0.01; Al(s) -1.06 -1.76 0.19; Al(s) -1.70 1.03 0.15; Al(s) 1.71 -1.00 0.15"}, "run_times": ["a search for a fragment's poses with the learned potential PET-MAD (104 atoms): 615 s on 16 vCPUs (AMD EPYC).", "relaxations with a learned potential, and not DFT (104 atoms): 16 s on one shared H100.", "rev-vdW-DF2 relaxation of a slab, 6 runs (90 to 104 atoms): 31 to 350 s each on 16 vCPUs (AMD EPYC, Intel Xeon).", "rev-vdW-DF2 single point on a slab, with a search for lower electronic states, 3 runs (90 to 104 atoms): 22 to 587 s each on 16 vCPUs (AMD EPYC, Intel Xeon).", "r²SCAN+rVV10 single point on a slab, with a search for lower electronic states, 2 runs (90 to 104 atoms): 105 to 209 s each on 16 vCPUs (AMD EPYC, Intel Xeon).", "optB88-vdW single point on a slab, with a search for lower electronic states, 2 runs (90 to 104 atoms): 65 to 123 s each on 16 vCPUs (AMD EPYC, Intel Xeon).", "RPBE single point on a slab, with a search for lower electronic states, 2 runs (90 to 104 atoms): 167 to 205 s each on 16 vCPUs (Intel Xeon).", "rev-vdW-DF2 force constants of an adsorbate by finite differences in the DFT code, 3 runs (104 atoms): 335 to 1,636 s each on 16 vCPUs (AMD EPYC, Intel Xeon)."]}